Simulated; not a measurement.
{"formula": "Rb2H2Te", "space_group": "C2/c", "property": "orbital make-up of the electronic states", "method": {"name": "r²SCAN+rVV10, with Löwdin's projections of the states", "program": "our DFT code", "known_error": "In our tests on 61 crystals, our DFT code and VASP agreed within 0.05 eV on a centre and 1 point on a share nine times in ten, but another choice of orbitals often changes a share by 10 to 60% of itself, and typically moves a centre by 0.1 eV, or by 0.3 for an early metal's d and 0.7 for a metal's p."}, "notes": ["Our DFT code projects the states on free atoms' orbitals, made orthogonal by Löwdin's method, and our own script averages over energy, so counts and shares are approximate.", "A shell's centre is the mean energy of the middle 80% of its filled states, over all its element's atoms, and its marks are the means around their 10% and 90% points. Its count includes its share of the bonds, so a formally empty shell has one too.", "Energies are from the valence-band top, and states are counted down to −12 eV, or −17 for Rb 4p, Te 5s and Te 5p. A shell may have gaps between its marks, so its centre is a mean and needn't be a level. Weight in a distant band can pull a mark far out, and the centre too.", "The shares of the highest filled and the lowest empty state are means over any states that are degenerate with them. Those within 0.3 eV can differ, since a flatter band nearby can outweigh that state.", "These states are calculated without spin–orbit coupling, which would split Rb 4p and Te 5p.", "The remaining notes are on the crystal's structure and ground state.", "The gap in r²SCAN+rVV10 is typically 20 to 30% too narrow, by our tests.", "With spin–orbit coupling a gap in r²SCAN+rVV10 is usually too narrow, so it needn't be nearer the real one than the gap without."], "caution": "Some of these results are doubtful; see the notes after them.", "structure": {"cell": {"a": 10.52, "b": 5.945, "c": 10.32, "beta": 110.76}, "sites": [["Rb", "8f", 0.1274, 0.2319, 0.1278], ["H", "8f", 0.2236, 0.294, 0.4835], ["Te", "4e", 0, 0.7278, 0.25]], "relaxed_in": "r²SCAN+rVV10", "starting_structure": "a calculated one from the Alexandria database"}, "values": {"filled_shells": {"Rb 4p": {"electrons_per_atom": 6.0, "centre_eV": -10.92, "lower_mark_eV": -11.1, "upper_mark_eV": -10.8}, "H 1s": {"electrons_per_atom": 1.0, "centre_eV": -7.03, "lower_mark_eV": -7.1, "upper_mark_eV": -7.0}, "Te 5s": {"electrons_per_atom": 1.8, "centre_eV": -8.61, "lower_mark_eV": -9.2, "upper_mark_eV": -8.6}, "Te 5p": {"electrons_per_atom": 5.4, "centre_eV": -0.25, "lower_mark_eV": -0.6, "upper_mark_eV": -0.1}}, "shares_within_0.3_eV_of_the_valence_band_top_percent": {"Te 5p": 94, "the rest": 6}, "shares_within_0.3_eV_of_the_conduction_band_bottom_percent": {"H 1s": 22, "Te 5s": 8, "Te 5p": 3, "the rest": 67}, "shares_of_the_highest_filled_state_percent": {"Te 5p": 96, "the rest": 4}, "shares_of_the_lowest_empty_state_percent": {"H 1s": 25, "Te 5s": 8, "Te 5p": 2, "the rest": 65}}, "ground_state": {"method": "r²SCAN+rVV10", "program": "our DFT code", "energy_above_hull_meV_per_atom": 0, "magnetic_order": "none"}, "notes_on_the_results": {"notes": ["The highest energy at which Rb 4p holds most of the states is −10.70 eV, and the next band begins 1.80 eV above that.", "The rest of the states lies in shells that aren't named, such as most elements' outer s, or in no orbital, as between the atoms. At the conduction-band bottom it is so large that the named shells are a poor description. Most metals' empty p shells aren't projected on, so their neighbours' counts and shares take in part of that weight."]}, "run_times": {"this_property": ["Our DFT code, r²SCAN+rVV10 single point with density of states (10 atoms, 5×5×5 k-mesh, 12×12×12 k-mesh for the density of states): 51 s on 16 vCPUs (Intel Xeon)."]}}